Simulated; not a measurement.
{"formula": "YPt5Si2", "space_group": "Immm", "property": "orbital make-up of the electronic states", "method": {"name": "r²SCAN, with Löwdin's projections of the states", "program": "our DFT code", "known_error": "In our tests on 61 crystals, our DFT code and VASP agreed within 0.05 eV on a centre and 1 point on a share nine times in ten, but another choice of orbitals often changes a share by 10 to 60% of itself, and typically moves a centre by 0.1 eV, or by 0.3 for an early metal's d and 0.7 for a metal's p."}, "notes": ["Our DFT code projects the states on free atoms' orbitals, made orthogonal by Löwdin's method, and our own script averages over energy, so counts and shares are approximate.", "A shell's centre is the mean energy of the middle 80% of its filled states, over all its element's atoms, and its marks are the means around their 10% and 90% points. Its count includes its share of the bonds, so a formally empty shell has one too.", "Energies are from the Fermi level, and states are counted down to −12 eV, or −17 for Y 4d and Si 3p. A shell may have gaps between its marks, so its centre is a mean and needn't be a level. Weight in a distant band can pull a mark far out, and the centre too.", "Densities of states are of both spins, and are converged to about 5%, except beside narrow peaks and in dips. Those at the Fermi level are averaged over about 0.1 eV, so beside a steep edge they take in its tail.", "The rest of the states lies in shells that aren't named, such as most elements' outer s, or in no orbital, as between the atoms. Most metals' empty p shells aren't projected on, so their neighbours' counts and shares take in part of that weight.", "The d shell of Y is wide enough to take in part of the neighbours' states, so its weight in the filled states and at the Fermi level can be too high.", "These states are calculated without spin–orbit coupling, which would split Pt 5d."], "values": {"filled_shells": {"Y 4d": {"electrons_per_atom": 2.0, "centre_eV": -3.31, "lower_mark_eV": -7.6, "upper_mark_eV": -0.6}, "Pt 5d": {"electrons_per_atom": 9.0, "centre_eV": -4.22, "lower_mark_eV": -6.7, "upper_mark_eV": -1.9}, "Si 3p": {"electrons_per_atom": 2.8, "centre_eV": -5.31, "lower_mark_eV": -7.9, "upper_mark_eV": -1.2}}, "states_at_the_fermi_level_per_eV_per_atom": 0.38, "mean_states_per_eV_per_atom_in_ranges_from_the_fermi_level": {"−1.5 to 0 eV": 0.37, "−0.3 to 0 eV": 0.26, "0 to 0.3 eV": 0.53, "0 to 1.5 eV": 0.45}, "shares_at_the_fermi_level_percent": {"Pt 5d": 53, "Si 3p": 18, "Y 4d": 14, "the rest": 15}, "states_at_the_fermi_level_per_eV_per_atom_of_its_element": {"Y 4d": 0.41, "Pt 5d": 0.32, "Si 3p": 0.27}}, "structure": {"cell": {"a": 3.885, "b": 6.987, "c": 9.704}, "sites": [["Y", "2a", 0, 0, 0], ["Pt", "2d", 0.5, 0, 0.5], ["Pt", "8l", 0, 0.2025, 0.3526], ["Si", "4j", 0.5, 0, 0.2534]], "relaxed_in": "r²SCAN", "starting_structure": "a calculated one from the Alexandria database"}, "ground_state": {"method": "r²SCAN", "program": "our DFT code", "energy_above_hull_meV_per_atom": 53, "magnetic_order": "none"}, "notes_on_the_results": {"notes": ["Within 1.5 eV of the Fermi level the density of states, per eV and atom and averaged over about 0.1 eV, is highest (0.58) at +0.15 eV. Within 1.5 eV of the Fermi level it is lowest (0.24) at −0.25 eV."]}, "run_times": {"this_property": ["Our DFT code, r²SCAN single point with density of states (8 atoms, 11×11×11 k-mesh, 19×19×19 k-mesh for the density of states): 43 s on 16 vCPUs (AMD EPYC)."]}}